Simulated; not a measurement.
{"step": "CH4* → CH3* + H*", "face": "C54-TiSi₂(131)", "about": "Part of a network of reactions for the thermal atomic layer deposition of TiSi2 on itself. The slab was cut from the crystal at rev-vdW-DF2's lattice (a = 4.805, b = 8.267, c = 8.541 Å), and is 7.5 Å thick, with its lowest 50% of atoms held and Si and Ti outermost. In rev-vdW-DF2 its surface energy is 10% above that of the lowest face that was tried, (111), at chemical potentials midway between those of the film's equilibria with its two neighbouring solids. In rev-vdW-DF2's tests of this slab with Cl, CO and an adatom, a finer k-mesh than the energies' moved an energy of adsorption by up to 0.01 eV (0.8%), a wider cell (where the site was the same) by 0.008 eV (0.5%), and more held layers by 0.01 eV (0.7%), where the percentages are of those energies' mean size. By rev-vdW-DF2's static energies this ending would take up more Si even at the film's Si-poor limit, so a lone fragment here binds to a face that would probably be partly covered. The film is taken to be this form of the crystal, though it may grow in another, or be amorphous.", "method": "Plane-wave PAW DFT in our DFT code. rev-vdW-DF2 made the structures and vibrations, from starts that learned potentials proposed, and r²SCAN+rVV10, optB88-vdW and RPBE are single points on those structures. optB88-vdW is close kin to rev-vdW-DF2, so their agreement shows little, and RPBE has no dispersion, so it binds large fragments too weakly. A star marks what is adsorbed. Each fragment is alone in its cell on a clean face, where a film that grows is crowded and rough. Energies are electronic, with no zero-point energy unless they say so. The slab is Ti24Si48, with its lowest 36 atoms held, in a cell of 1.11 nm² by 25 Å, with a dipole correction. Its k-mesh is 2×2 shifted for structures and 3×3 shifted for energies, which are extrapolated from a Gaussian smearing of 0.2 eV. Each energy had a search for lower electronic states. rev-vdW-DF2's also tested for a magnet, and the other methods have spin only where it found one. Wavenumbers are with the slab held still, so by the reduced mass the stretch of a bond to one of its atoms is too low, by up to about half where that atom is much the lighter. Reactants and products are each at their lowest found, and apart, from runs that aren't among those timed here. Free molecules and solids were relaxed in rev-vdW-DF2 too, in cells and meshes of their own, and each method has one cutoff for them and the slab. Atoms count as bonded within 1.22 times the sum of their covalent radii plus 0.1 Å, and hollows of different stacking aren't told apart.", "search": "The learned potential PET-MAD began 18 scans and 40 guesses with the bonds half made, and refined the lowest, which it also tried at 24 other places. Another learned potential climbed from 32 copies of the lowest tops. DFT tried 4 of the lowest paths, and a lower one may exist. Moves between sites and conformers are taken to be faster than the step. One calculator jumped between all these structures, which is the likely cause of any warning on its trajectory's energy.", "known_errors": ["Against 15 barriers of small molecules on Ru, Rh, Ir and NiAl, derived from measurements (three are those of functionals that match molecular beams, one of them RPBE), the mean absolute error was 0.41 eV (46% of the mean size) in rev-vdW-DF2, 0.50 (55%) in r²SCAN+rVV10, 0.35 (39%) in optB88-vdW and 0.16 (18%) in RPBE. On average rev-vdW-DF2 put the 7 from the gas 0.56 eV (77%) too low, the 5 splittings on the surface 0.29 eV (31%) too low and the 3 recombinations 0.28 eV (22%) too high. In rev-vdW-DF2, 29 differences between them of over 0.2 eV (0.87 on average) were 58% off, and 86% had the right sign. So rev-vdW-DF2 missed our pass mark (0.2 eV and 25%, with differences under 50% off and 85% right in sign). RPBE met it. Trends between faces are barely tested. No measured case had a halogen, a precursor or a large ligand, or was on Mo or a silicide.", "A random 162 steps were searched again on PET-MAD alone, about three times as hard and from another seed. In rev-vdW-DF2 its top was over 0.1 eV lower (about 14% of a typical barrier) in 24, and that much higher in 11. Only 10 of the lower ones were converged saddles that lead to the products, and those were at most 0.5 eV lower.", "As a test of the program alone, VASP made r²SCAN+rVV10 single points on the same structures for 1099 steps of smaller fragments without spin. Its barriers differed from our DFT code's by a mean 0.004 eV (0.6% of their mean size), and by at most 0.03."], "outcome": "The top is a saddle that was converged on DFT's forces, with a negative curvature along its mode. DFT relaxations from its two sides gave the structures before and after it. Those could stop at 0.05 eV/Å, so either may be a shelf and no true minimum.", "top_above_the_reactants_eV": {"rev-vdW-DF2": 0.97, "r²SCAN+rVV10": 1.01, "optB88-vdW": 0.98, "RPBE": 1.05, "range": "0.08 eV, 8% of their mean size (0.04 eV without RPBE)"}, "top_above_the_free_molecule_eV": {"rev-vdW-DF2": 0.52, "r²SCAN+rVV10": 0.5, "optB88-vdW": 0.52, "RPBE": 1.02, "range": "0.52 eV, 81% of their mean size (0.02 eV without RPBE)", "signs": "agree"}, "reaction_energy_eV": {"rev-vdW-DF2": 0.33, "r²SCAN+rVV10": 0.35, "optB88-vdW": 0.35, "RPBE": 0.51, "range": "0.18 eV, 47% of their mean size (0.02 eV without RPBE)", "signs": "agree"}, "rates": {"about": "By transition-state theory, at kT/h over the highest in free energy of the top and the two sides, with no tunnelling, diffusion or count of equivalent paths. Where two fragments meet, a constant is per site, and is to be multiplied by both coverages. The adsorbate's atoms vibrate harmonically on a rigid slab, with imaginary modes and those under 50 cm⁻¹ raised to that, which understates the entropy of what is loosely bound.", "°C": [200, 300, 400], "forward": {"rev-vdW-DF2_zero_point_change_to_the_top_eV": -0.19, "rev-vdW-DF2_prefactor_over_the_top_at_300_°C_per_s": "1.0e+12", "log10_rate_constant_per_s": {"rev-vdW-DF2": [3.7, 5.2, 6.2], "r²SCAN+rVV10": [3.2, 4.8, 5.9], "optB88-vdW": [3.5, 5.0, 6.1], "RPBE": [2.8, 4.4, 5.6], "range": [0.9, 0.8, 0.6], "range_without_RPBE": [0.5, 0.4, 0.3]}}, "backward": {"rev-vdW-DF2_zero_point_change_to_the_top_eV": -0.07, "rev-vdW-DF2_prefactor_over_the_top_at_300_°C_per_s": "2.9e+13", "log10_rate_constant_per_s": {"rev-vdW-DF2": [7.4, 8.5, 9.3], "r²SCAN+rVV10": [7.1, 8.3, 9.1], "optB88-vdW": [7.4, 8.6, 9.4], "RPBE": [8.4, 9.3, 10.0], "range": [1.3, 1.0, 0.9], "range_without_RPBE": [0.3, 0.3, 0.3]}}, "from_the_gas": {"about": "Of an ideal gas that is trapped at every collision, and then either leaves or takes this step, on 15 sites a nm².", "collisions_per_site_and_s_at_10_Pa": [20000.0, 18000.0, 17000.0], "log10_chance_per_collision": {"rev-vdW-DF2": [-6.3, -5.4, -4.8], "r²SCAN+rVV10": [-6.0, -5.2, -4.6], "optB88-vdW": [-6.2, -5.4, -4.8], "RPBE": [-11.5, -9.7, -8.5], "range": [5.5, 4.5, 3.9], "range_without_RPBE": [0.3, 0.2, 0.2]}}}, "in_rev-vdW-DF2": {"apart": {"CH4*": "C to 1 Ti", "CH3*": "C to 1 Si", "H*": "H to 2 Ti"}, "along_the_path": {"before": {"eV_against_the_top_on_the_structures_mesh": -0.97, "parting_C1–H5_Å": 1.11, "bonded": "C to 1 Ti"}, "top": {"eV_against_the_top_on_the_structures_mesh": 0.0, "parting_C1–H5_Å": 1.75, "bonded": "C to 1 Ti; H to 1 Si and 1 Ti"}, "after": {"eV_against_the_top_on_the_structures_mesh": -0.11, "parting_C1–H5_Å": 2.46, "bonded": "C to 1 Ti; H to 1 Si and 1 Ti"}}, "at_the_top": {"bonds_to_the_slab_Å": {"C1–Ti(s)": [2.16], "H5–Si(s)": [1.71], "H5–Ti(s)": [1.88]}, "own_bonds_Å": {"C1–H2": 1.1, "C1–H3": 1.09, "C1–H4": 1.12}, "bader_charge_e": -0.68, "bader_charges_e": {"C1": -0.38, "H2": 0.02, "H3": 0.03, "H4": -0.01, "H5": -0.35}, "work_function_eV": {"clean": 4.38, "with_it": 4.36}, "d_band_centre_of_the_bonded_atoms_when_clean_eV": 0.95, "largest_move_of_a_slab_atom_Å": 0.15, "wavenumbers_cm-1": "535i 81 138 239 329 421 724 835 1083 1230 1358 1385 2808 2979 3056", "structure_Å": "C1 0.00 0.00 2.22; H2 0.33 -1.02 2.48; H3 -0.70 0.37 2.98; H4 0.89 0.68 2.20; H5 -1.31 0.33 1.11; Ti(s) 0.23 0.00 0.08; Si(s) -2.36 1.09 -0.01"}}, "notes": ["No barrier was sought between the gas and its adsorbed state."], "run_times": ["a search for a fragment's poses with the learned potential PET-MAD (77 atoms): 178 s on 16 vCPUs (AMD EPYC).", "a search for a step's saddles with the learned potential PET-MAD (77 atoms): 746 s on 16 vCPUs (AMD EPYC).", "rev-vdW-DF2 search for a saddle and its ends in our DFT code, with the learned potential PET-MAD choosing the steps, 2 runs (77 atoms): 582 to 1,316 s each on 16 vCPUs (Intel Xeon).", "rev-vdW-DF2 relaxation of a slab in our DFT code (72 atoms): 31 s on 16 vCPUs (AMD EPYC).", "rev-vdW-DF2 single point on a slab in our DFT code, with a search for lower electronic states, 3 runs (72 to 77 atoms): 14 to 404 s each on 16 vCPUs (AMD EPYC, Intel Xeon).", "r²SCAN+rVV10 single point on a slab in our DFT code, with a search for lower electronic states, 2 runs (72 to 77 atoms): 104 to 221 s each on 16 vCPUs (AMD EPYC, Intel Xeon).", "optB88-vdW single point on a slab in our DFT code, with a search for lower electronic states, 2 runs (72 to 77 atoms): 31 to 80 s each on 16 vCPUs (AMD EPYC, Intel Xeon).", "RPBE single point on a slab in our DFT code, with a search for lower electronic states, 2 runs (72 to 77 atoms): 22 to 40 s each on 16 vCPUs (AMD EPYC, Intel Xeon).", "searches for saddles and their ends with a learned potential, and not DFT (77 atoms): 18 s on one shared H100.", "rev-vdW-DF2 force constants of an adsorbate by finite differences in our DFT code (77 atoms): 596 s on 16 vCPUs (AMD EPYC)."]}